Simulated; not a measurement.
{"formula": "CrSbO4", "space_group": "Cmmm", "property": "band gap", "method": {"name": "HSE06, without phonons or spin–orbit coupling, but for the values that name the coupling", "program": "dft", "known_error": "In our tests on 44 magnetic insulators of 3d metals, HSE06 missed the measured gap, mostly an edge of absorption, by 0.7 eV on average, and was usually too wide."}, "notes": ["Whether the gap is direct is judged in the zone of the magnetic cell, which is twice as large as the crystal's primitive cell and folds its bands.", "Excitations within a partly filled d shell can absorb light far below this gap.", "That is with the moments along c, and is only an estimate, since a magnet's band edges may be other states in the two methods.", "The remaining notes are on the crystal's structure and ground state.", "r²SCAN+U can choose the wrong magnetic order, or give one to a crystal that really has none."], "structure": {"cell": {"a": 6.391, "b": 6.563, "c": 3.09}, "sites": [["Cr", "2a", 0, 0, 0], ["Sb", "2c", 0.5, 0, 0.5], ["O", "4h", 0.1948, 0, 0.5], ["O", "4i", 0, 0.3049, 0]], "relaxed_in": "r²SCAN+U (U = 1 eV on Cr)", "starting_structure": "a calculated one from the Materials Project"}, "values": {"band_gap_eV": 2.98, "gap_type": "indirect", "least_direct_gap_eV": 3.07, "band_gap_with_spin_orbit_eV": 2.98, "sizes_of_the_largest_moments_within_atomic_spheres_μB": {"Cr": 2.47}}, "ground_state": {"method": "r²SCAN+U", "program": "dft", "energy_above_hull_meV_per_atom": 10, "band_gap_eV": 1.63, "band_gap_with_spin_orbit_eV": 1.63, "magnetic_order": "antiferromagnetic"}, "notes_on_the_results": {"notes": ["Spin–orbit coupling doesn't change the gap in r²SCAN+U on this structure, and so is taken not to change HSE06's.", "The remaining notes are on the crystal's structure and ground state.", "The crystal lies 10 meV per atom above another structure of this formula, one built by analogy with a form of VSbO₄, in space group I4_1md."]}, "run_times": {"this_property": ["HSE06 single point with band energies (12 atoms, 70 k-points, bands at 7 k-points, spin-polarised): 15 s on 16 vCPUs (AMD EPYC)."]}}